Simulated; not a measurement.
{"formula": "BaTmCo4O7", "space_group": "P1", "property": "relaxed structure and formation energy", "method": {"name": "r²SCAN+U (U = 2.3 eV on Co)", "program": "our DFT code", "known_error": "On oxides and halides with a U in our tests, it missed measured formation enthalpies by 0.03 eV per atom and volumes by 1% on average. Its competing phases and elements may have used any of our builds. Put on one zero, their energies agreed within 0.13 meV per atom in nine of ten, but about one magnetic run in fifty ended in another state."}, "notes": ["A learned potential took the relaxation's first steps, and DFT finished it. No distortion of lower symmetry was looked for, except any that an order of spins or orbitals brings, so the crystal may be unstable against one.", "The hull is built from a list of measured and predicted phases of these elements, in the same method. Most of those were relaxed by a learned potential and then loosely by DFT, which in a few left the potential's cell as it was.", "The energies of the metals with a U, and of O₂, F₂ and Cl₂, each have a shift that is fitted to measured formation enthalpies.", "A label such as Ba1 counts that element's sites, in the structure's order.", "The formation energy is relative to bcc Ba, hcp Tm (taken without spin, though weak 5d moments would lower that metal by about 25 meV per atom in r²SCAN with 4f frozen), Co's fitted energy and O₂'s fitted energy.", "Tm is calculated as trivalent, with its 4f electrons held in the core, so their moment and levels are left out. Its PAW file is pslibrary's, regenerated with an added f projector that was set by agreement with VASP.", "Holding 4f in the core leaves false steps in formation energy from one lanthanide to the next. In our tests against measurement, and relative to La₂O₃, the sesquioxides in plain r²SCAN are bound too weakly by 0.4 eV for each Pr, 0.25 for Nd and 0.1 for Sm, and too strongly by up to 0.1 for Tb to Er and 0.2 for Tm. Gd's and Lu's, with 4f in the valence, are 0.15 and 0.2 too weak on that scale. The steps are smaller in alloys. The energy above the hull mostly cancels these steps. A frozen 4f shell overstates the lanthanides' contraction. In our r²SCAN tests against measured cells, insulators' volumes were typically 2% too large with Pr or Nd and 1 to 2% too small with Dy to Tm, against 0.5% too large with Y, La or Lu. Tm's empty 4f level may really lie below the conduction band, and narrow the gap.", "In our tests on oxides, the gap in r²SCAN with a U missed measured ones by 0.5 eV on average, and was about as often too wide as too narrow.", "r²SCAN+U can choose the wrong magnetic order, or give one to a crystal that really has none.", "With a U, an order of the d orbitals can distort a crystal far more than it really does."], "caution": "Some of these results are doubtful; see the notes after them.", "structure": {"cell": {"a": 6.261, "b": 6.269, "c": 10.239, "alpha": 90.42, "beta": 90.29, "gamma": 119.84}, "sites": [["Ba", "1a", 0, 0, 0], ["Ba", "1a", 0.3286, 0.6712, 0.5043], ["Tm", "1a", 0.002, 0.996, 0.6235], ["Tm", "1a", 0.3235, 0.679, 0.1242], ["Co", "1a", 0.012, 0.4918, 0.8132], ["Co", "1a", 0.3229, 0.1594, 0.3143], ["Co", "1a", 0.4846, 0.9973, 0.8141], ["Co", "1a", 0.5114, 0.5213, 0.8203], ["Co", "1a", 0.6588, 0.338, 0.5615], ["Co", "1a", 0.6691, 0.3325, 0.0627], ["Co", "1a", 0.8156, 0.6837, 0.3144], ["Co", "1a", 0.8526, 0.1856, 0.3165], ["O", "1a", 0.0023, 0.4374, 0.0019], ["O", "1a", 0.1347, 0.8364, 0.2314], ["O", "1a", 0.1596, 0.8127, 0.7372], ["O", "1a", 0.1806, 0.3681, 0.269], ["O", "1a", 0.2035, 0.3433, 0.7459], ["O", "1a", 0.3263, 0.1063, 0.5], ["O", "1a", 0.4386, 0.0013, 0.0008], ["O", "1a", 0.5488, 0.5536, 0.0013], ["O", "1a", 0.6608, 0.8714, 0.2527], ["O", "1a", 0.6655, 0.3441, 0.7557], ["O", "1a", 0.6705, 0.3368, 0.2562], ["O", "1a", 0.6911, 0.8518, 0.7663], ["O", "1a", 0.7676, 0.671, 0.5018], ["O", "1a", 0.8768, 0.2136, 0.5013]], "relaxed_in": "r²SCAN+U (U = 2.3 eV on Co)", "before_relaxation": {"source": "a calculated one from the Open Quantum Materials Database", "space_group": "Cc", "cell": {"a": 6.317, "b": 10.837, "c": 10.199, "beta": 90.19}, "sites": [["Ba", "4a", 0, 0.1648, 0], ["Tm", "4a", 0.0018, 0.1648, 0.621], ["Co", "4a", 0.0023, 0.496, 0.0552], ["Co", "4a", 0.0171, 0.3279, 0.3113], ["Co", "4a", 0.236, 0.0751, 0.3129], ["Co", "4a", 0.2491, 0.4089, 0.8131], ["O", "4a", 0.0609, 0.3339, 0.4936], ["O", "4a", 0.2183, 0.0521, 0.5011], ["O", "4a", 0.2231, 0.3815, 0.9999], ["O", "4a", 0.2622, 0.2462, 0.253], ["O", "4a", 0.2716, 0.239, 0.7411], ["O", "4a", 0.4827, 0.4982, 0.2451], ["O", "4a", 0.4992, 0.0039, 0.7512]]}}, "values": {"formation_energy_eV_per_atom": -2.074, "energy_above_hull_meV_per_atom": 3, "band_gap_eV": 0.88, "gap_is_direct": false, "least_direct_gap_eV": 0.94, "density_g_per_cm3": 6.23, "volume_Å3_per_atom": 13.41, "magnetic_order_without_4f_moments": "ferrimagnetic", "kind_of_order_is_decided_in_this_method": false, "net_moment_without_4f_moments_μB_per_formula_unit": 0.0, "dimensions_of_bonding": 3, "is_polar": true, "nearest_neighbours_Å": {"Co–O": 1.84, "Tm–O": 2.18, "Ba–O": 2.74}, "neighbours": {"Ba1 and Ba2": "12 O at 2.74 to 3.53 Å [BaO₁₂ anticuboctahedron]", "Tm1 and Tm2": "6 O at 2.18 to 2.30 Å [TmO₆ octahedron, angles 83 to 97°]", "Co1, Co2, Co3, Co5, Co6 and Co7": "4 O at 1.92 to 1.99 Å [CoO₄ tetrahedron, angles 102 to 124°]", "Co4 and Co8": "4 O at 1.84 to 1.91 Å [CoO₄ tetrahedron, angles 101 to 120°]", "O1, O6, O7 and O13": "2 Co at 1.93 to 1.96 Å (106 to 109° apart), 1 Tm at 2.19 to 2.20 Å and 1 Ba at 2.74 to 2.75 Å", "O2, O3, O4, O8, O12 and O14": "2 Co at 1.86 to 1.98 Å, 1 Tm at 2.18 to 2.30 Å and 2 Ba (1 at 2.82 to 2.92 and 1 at 3.28 to 3.46 Å)", "O5 and O9": "2 Co at 1.84 to 1.97 Å (106° apart), 1 Tm at 2.25 to 2.26 Å and 2 Ba at 3.07 to 3.23 Å", "O10 and O11": "4 Co at 1.91 to 1.99 Å"}, "shortest_distances_of_other_pairs_Å": {"Co–Co": 3.03, "Ba–Co": 3.53, "Tm–Co": 3.58, "Ba–Tm": 3.72}, "lowest_mixture_of_other_formulas": [{"formula": "BaTm2CoO5", "space_group": "Pnma", "share_of_atoms": 0.346, "formation_energy_eV_per_atom": -3.226, "structure_is_from": "the Materials Project"}, {"formula": "CoO", "space_group": "P6_3mc", "share_of_atoms": 0.321, "formation_energy_eV_per_atom": -1.233, "structure_is_from": "the Materials Project"}, {"formula": "Co3O4", "space_group": "Fd-3m", "share_of_atoms": 0.179, "formation_energy_eV_per_atom": -1.309, "structure_is_from": "the Materials Project"}, {"formula": "Ba6Co5O13", "space_group": "C2", "share_of_atoms": 0.154, "formation_energy_eV_per_atom": -2.142, "structure_is_from": "our own calculations"}], "energy_above_that_mixture_meV_per_atom": 3}, "notes_on_the_results": {"notes": ["The crystal's relaxation began in space group Cc with 26 atoms in the primitive cell, and didn't keep that symmetry.", "Through its 12 O, each Ba shares faces with 4 Tm, edges with 12 Co, and corners with 12 Ba. Through its 6 O, each Tm shares faces with 4 Ba, and corners with 12 Co. Through its 4 O, each Co shares edges with 3 Ba, and corners with 3 Tm and 6 Co (Co–O–Co 105 to 113°).", "The CoO in the mixture lies 4 meV per atom below its usual form, which is in space group Fm-3m (COD 1533087).", "Another structure of this formula, one from the Materials Project in space group Pna2_1, lies 1 meV per atom below the crystal, which counts as a tie, and has nearly the same volume.", "The magnetic order is undecided, since the lowest states are too close to rank with confidence. Its opposed Co moments are equal, as in an antiferromagnet, and it counts as ferrimagnetic only because no symmetry relates their sites.", "Occupations of the d shells' natural orbitals, out of 1 for each spin, with U = 2.3 eV on Co: Co6, majority 1.00 × 2, 0.99 × 3 and minority 0.99 × 2, 0.12 × 2, 0.10; Co5, majority 1.00 × 2, 0.99 × 3 and minority 0.99 × 2, 0.12, 0.11, 0.10; Co8, majority 1.00 × 2, 0.99 × 3 and minority 0.99, 0.35, 0.28, 0.23, 0.19; Co4, majority 1.00 × 2, 0.99 × 3 and minority 1.00, 0.34, 0.30, 0.22, 0.18. Other sites are left out.", "The electrons with a U may settle in several states, and this is the lowest that a search found in this cell. The orbitals with a U have less symmetry than the starting structure, and the atoms were free to follow.", "The band gap is indirect, from the zone-boundary point k = (0.5, 0, −0.5) to the zone-boundary point k = (0, 0.5, 0). Both edges of the gap belong to the spin of the positive moments. The least direct gap within one spin lies at the zone-boundary point k = (0.5, 0, 0). Here k is in the reciprocal axes of the conventional cell."]}, "run_times": {"relaxation_and_ground_state": ["The learned potential PET-OMat, first guess at the structure, which DFT may not use (26 atoms): 13 s on 4 vCPUs (AMD EPYC).", "Our DFT code, r²SCAN+U single point, 97 runs (spin-polarised): from 15 s (26 atoms, 30 k-points, light settings) to 1.7 min (26 atoms, 120 k-points) on 16 vCPUs (AMD EPYC), summing to 51 min.", "Our DFT code, r²SCAN+U single point (26 atoms, 30 k-points, light settings): 41 s on 4 vCPUs (AMD EPYC).", "Our DFT code, r²SCAN+U search for the lowest filling of the orbitals, 3 runs (26 atoms, 12 k-points, spin-polarised, light settings): 86 s to 8.7 min each on 4 vCPUs (AMD EPYC), summing to 17 min.", "Our DFT code, r²SCAN+U relaxation, 10 runs (26 atoms, spin-polarised): from 66 s (30 k-points, 10 steps) to 2.6 min (60 k-points, 9 steps) on 16 vCPUs (AMD EPYC), summing to 19 min.", "Our DFT code, r²SCAN+U single point with band energies, 2 runs (26 atoms, 120 k-points, spin-polarised): 2.2 min (bands at 90 k-points) and 3.3 min (bands at 239 k-points) on 16 vCPUs (AMD EPYC).", "Together these used 21 vCPU-hours."]}}